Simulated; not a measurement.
{"formula": "YCo2Si2", "space_group": "I4/mmm", "property": "relaxed structure and formation energy", "method": {"name": "r²SCAN", "program": "dft", "known_error": "On alloys and other crystals with few anions or none in our tests, it missed measured formation enthalpies by 0.05 eV per atom and volumes by 1.5% on average."}, "notes": ["A learned potential took the relaxation's first steps, and DFT finished it. No distortion of lower symmetry was looked for, except any that an order of spins or orbitals brings, so the crystal may be unstable against one.", "The hull is built from a list of measured and predicted phases of these elements, in the same method. Most of those were relaxed by a learned potential and then loosely by DFT, which in a few left the potential's cell as it was.", "In our tests the cohesive energies of 22 transition metals missed by 0.4 eV per atom on average, and a compound carries its elements' errors in proportion.", "The states at the Fermi level are averaged over about 0.1 eV.", "The formation energy is relative to hcp Y (ferromagnetic in r²SCAN, unlike the real metal; the moments lower it by about 40 meV per atom), ferromagnetic fcc Co (lower in r²SCAN than its usual form) and diamond Si.", "Our list of phases has no other structure of this formula, so none was compared.", "r²SCAN puts the magnetic metals Cr, Fe and Co too low in energy beside many of their compounds, so one that has been made can seem unstable, most of all where that element is among its competing phases. In our tests, the formation energies of CoSb, Co₂P, Zr₂Co, HfCo₂, FeGe, FeSi and Cr₃Si lay about 0.1 to 0.2 eV per atom above measured ones, but those of Pt's alloys with Cr or Fe (CrPt₃, FePt, FePt₃ and Fe₃Pt) lay about as far below."], "structure": {"cell": {"a": 3.851, "c": 9.734}, "sites": [["Y", "2a", 0, 0, 0], ["Co", "4d", 0, 0.5, 0.25], ["Si", "4e", 0, 0, 0.3703]], "relaxed_in": "r²SCAN", "before_relaxation": {"source": "a calculated one from the Materials Project", "space_group": "I4/mmm", "cell": {"a": 3.854, "c": 9.711}, "sites": [["Y", "2a", 0, 0, 0], ["Co", "4d", 0, 0.5, 0.25], ["Si", "4e", 0, 0, 0.3705]]}}, "values": {"formation_energy_eV_per_atom": -0.76, "energy_above_hull_meV_per_atom": 0, "cohesive_energy_eV_per_atom": 5.34, "band_gap_eV": 0.0, "states_at_fermi_level_per_eV_per_atom": 0.42, "unenhanced_sommerfeld_coefficient_mJ_per_K2_per_mol_of_atoms": 1.0, "density_g_per_cm3": 6.05, "volume_Å3_per_atom": 14.43, "magnetic_order": "none", "dimensions_of_bonding": 3, "is_polar": false, "nearest_neighbours_Å": {"Co–Si": 2.25, "Y–Si": 3.0}, "neighbours": {"Y": "8 Si at 3.00 Å and 8 Co at 3.10 Å", "Co": "4 Si at 2.25 Å, 4 Co at 2.72 Å and 4 Y at 3.10 Å", "Si": "4 Co at 2.25 Å, 1 Si at 2.52 Å and 4 Y at 3.00 Å"}, "shortest_distances_of_other_pairs_Å": {"Y–Y": 3.85}, "lowest_mixture_of_other_formulas": [{"formula": "YCo3Si2", "space_group": "Imma", "share_of_atoms": 0.6, "formation_energy_eV_per_atom": -0.608, "structure_is_by_analogy": true}, {"formula": "YCoSi2", "space_group": "Cmcm", "share_of_atoms": 0.4, "formation_energy_eV_per_atom": -0.749, "structure_is_from": "the Materials Project"}], "energy_above_that_mixture_meV_per_atom": -96}, "notes_on_the_results": {"notes": ["The relaxed crystal is itself among the listed phases, one from the Materials Project, and the Materials Project or the COD lists a sample in its space group.", "No lower state came from starting with parallel or opposed spins."]}, "run_times": {"relaxation_and_ground_state": ["r²SCAN single point, 11 runs: from 2 s (5 atoms, 512 k-points, light settings) to 42 s (5 atoms, 512 k-points, spin-polarised, light settings) on 4 vCPUs, summing to 4.0 min.", "r²SCAN relaxation (5 atoms, 512 k-points, 5 steps): 26 s on 4 vCPUs (Intel Xeon 6975P-C).", "r²SCAN single point with band energies (5 atoms, 576 k-points, bands at 284 k-points): 7 s on 4 vCPUs (AMD EPYC 9R45).", "Together these used 18 vCPU-minutes."]}}